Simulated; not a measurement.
{"title": "Diffusion of Ag through hexagonal VN, by N vacancies", "series": ["Ag in conducting nitrides, on a non-metal's site", "Guests in hexagonal VN, on the N site"], "method": "Plane-wave PAW DFT in our DFT code, in a neutral periodic cell of the ideal crystal, of fixed size, at 0 K, with no zero-point energy or spin–orbit coupling. The learned potential PET-OMat-S 1.0 proposed starting structures, and gives none of the values. r²SCAN relaxed them with quicker settings: a 2×2×2 k-mesh, a smearing of 0.2 eV, coarser grids, larger cores for a host's late metals, and plane waves that fade out around 390 eV. r²SCAN's energies are single points at those structures, on a 6×6×6 mesh (interpolated from a coarser one) with that cutoff at 510 eV and a search for lower electronic and magnetic states, and are extrapolated from a smearing of 0.1 eV to none. PBEsol, RPBE and optB86b-vdW gave single points on the coarse mesh, with spin only where r²SCAN has moments and with those structures stretched to each one's own lattice, and take r²SCAN's correction for the mesh. HSE06 did likewise at r²SCAN's lattice, for r²SCAN's lowest form and highest saddle alone, though a hybrid on so coarse a mesh is unreliable in a conductor.", "search": "The potential found 8 forms and tried 41 paths between them. r²SCAN then made 9 relaxations, screened the saddles that could matter by single points, and made 5 climbing-image elastic bands, from bent starts. No saddle's vibrations were calculated. The search allows one vacancy, within 4.8 Å of the guest, and at most one host atom on a wrong site, so it leaves out clusters of vacancies. This is diffusion through the perfect lattice, while in a real film grain boundaries are often much faster.", "definitions": "The migration barrier is the highest saddle of the lowest path found on which the guest can travel without end, over the defect's lowest form. The pair has to travel as a whole, so the vacancy must also get round the guest, or leave it and come back. A binding energy is positive where the two attract. The activation energies are the highest saddle over the lone guest on its site, with and without the cost of making the vacancy, and hold at low temperature while few guests are paired. But where a vacancy costs less than the binding energy, most guests on these sites are paired in equilibrium, so the one with equilibrium vacancies counts from the pair, and equals the migration barrier. Clusters aren't allowed for. A guest that prefers another sort of site has to pay that difference too. A removed host atom goes to a reservoir at either of two limits. Each is where the host meets that pure element (body-centred cubic V; N₂ gas) or, if that comes first, where the other element's vacancies cost nothing. Each method has its own limits, which are named as in r²SCAN. These are outer bounds, which ignore antisites, the host's other compounds and any that the guest would form. A relaxation volume is by how much the defect would swell the crystal at a fixed shape (which the bulk modulus also assumes), and directions are on the conventional cell's three axes.", "known_errors": "Against measurements, the main method's activation energies with equilibrium vacancies, taken at a pure element's chemical potential or midway between the two and not at these records' narrower limits, were 51% off on average (2.25 eV, and at worst 101% too high, for Mo in MoSi₂) for 10 cases in TiC, ZrC, NbC, NiAl, MoSi₂, TiSi₂, CoSi₂ and TiN, and 9 were too high. That misses our mark for the values. The other functionals erred alike. The cell's size and the search's limits explain a part. The rest, which wasn't tested, is probably that real samples are off stoichiometry, and diffuse by clusters of defects or along boundaries. So diffusion in a real film may be many decades faster. The barrier wasn't checked apart from the other terms. In tests, a final mesh 1.6 times as dense moved 9 barriers by 0.01 eV on average (0.4% of their size, and 0.03 eV at most), and 21 vacancies' formation energies by 0.03 eV on average (1.4% of their size, and 0.13 eV at most). Cells of twice the size moved 14 barriers by 0.09 eV on average (3.0% of their size, and 0.39 eV at most), and 12 vacancies' formation energies by 0.07 eV on average (2.3% of their size, and 0.29 eV at most). VASP in our DFT code's place moved 7 barriers by 0.01 eV on average (0.3% of their size, and 0.02 eV at most), and 4 vacancies' formation energies by 0.01 eV on average (0.3% of their size, and 0.02 eV at most). The search can miss a lower path or form. Of 53 routes that a test searched again, twice as hard and with other potentials, 4 ended with a saddle or a resting form over 0.1 eV lower, and 2 with one that much higher, by up to 23% of the barrier. Binding energies are less sure in proportion. The denser mesh moved 7 of them by 0.03 eV on average (9% of their size, and 0.06 eV at most), and the larger cells moved 10 by 0.04 eV (10%, and 0.14 eV at most).", "doubts": ["Some of these results are doubtful; see the notes after them."], "host": {"name": "hexagonal VN", "structure": "WC type", "space_group": "P-6m2 (187)", "r²SCAN lattice constants, Å": [2.728, 2.728, 2.633], "r²SCAN bulk modulus, GPa": 359, "supercell": "128 sites, at least 10.53 Å from their images", "formation energy, eV per atom": {"r²SCAN": -1.35, "PBEsol": -1.38, "RPBE": -0.97, "optB86b-vdW": -1.37}, "r²SCAN mean Bader charges, e": {"V": 1.49, "N": -1.49}, "r²SCAN chemical potentials, in eV from the pure elements'": {"V-rich": {"V": 0.0, "N": -2.71}, "N-rich": {"V": -2.71, "N": 0.0}}}, "values": {"migration barrier, eV": {"r²SCAN": 3.42, "PBEsol": 3.34, "RPBE": 3.02, "optB86b-vdW": 3.27, "HSE06": 3.24}, "vacancy's formation energy, eV": {"against pure N": {"r²SCAN": 3.87, "PBEsol": 3.91, "RPBE": 2.97, "optB86b-vdW": 3.9}, "V-rich": {"r²SCAN": 1.16, "PBEsol": 1.15, "RPBE": 1.02, "optB86b-vdW": 1.16}, "N-rich": {"r²SCAN": 3.87, "PBEsol": 3.91, "RPBE": 2.97, "optB86b-vdW": 3.9}}, "activation energy with equilibrium vacancies, eV": {"V-rich": {"r²SCAN": 3.58, "PBEsol": 3.52, "RPBE": 3.13, "optB86b-vdW": 3.45}, "N-rich": {"r²SCAN": 6.29, "PBEsol": 6.28, "RPBE": 5.08, "optB86b-vdW": 6.19}}, "binding energy of the lowest pair, eV": {"r²SCAN": 0.99, "PBEsol": 0.97, "RPBE": 0.91, "optB86b-vdW": 0.98}, "activation energy at a fixed concentration of vacancies, eV": {"r²SCAN": 2.43, "PBEsol": 2.37, "RPBE": 2.11, "optB86b-vdW": 2.29}, "r²SCAN binding energy of a pair 4.72 Å apart, partly with the quicker settings, eV": 0.02, "the path's highest hop that moves the guest": {"in which": "the guest moves 2.44 Å", "its top over the lowest pair, eV": {"r²SCAN": 1.35, "PBEsol": 1.39, "RPBE": 1.23, "optB86b-vdW": 1.39}}, "directions": "That barrier is for travel within the (0 0 1) plane or any equivalent. A vacancy that goes further than 4.8 Å from the guest wasn't tried, and might open more directions at that barrier.", "migration barrier in all three dimensions (an upper bound), eV": {"r²SCAN": 3.9, "PBEsol": 3.91, "RPBE": 3.44, "optB86b-vdW": 3.83}, "agreement": "r²SCAN, PBEsol, RPBE and optB86b-vdW put the migration barrier from 3.02 to 3.42 eV, a spread of 12% of r²SCAN's value."}, "rates": {"about": "Each is log₁₀ of a rate in s⁻¹, as ν exp(−E/kT) with that functional's energy. ν is 12 THz, the frequency in a sine-shaped well of the limiting hop's r²SCAN height, length and mass. That leaves out the entropy and the number of equivalent hops, which can add two or more decades, and an error of 0.1 eV is 0.75 decades at 400 °C.", "one pair's passages over the highest saddle": {"100 °C": {"r²SCAN": -33.1, "PBEsol": -32.0, "RPBE": -27.7, "optB86b-vdW": -31.1}, "400 °C": {"r²SCAN": -12.5, "PBEsol": -11.9, "RPBE": -9.6, "optB86b-vdW": -11.4}, "800 °C": {"r²SCAN": -3.0, "PBEsol": -2.6, "RPBE": -1.1, "optB86b-vdW": -2.3}}}, "the lowest form, in r²SCAN": {"form": "The guest lies off the sites, 0.7 Å from the nearest. Empty or shared sites: V (1.4 Å from the guest), N (3.2 Å from the guest). An atom of V (2.3 Å from the guest) lies off the sites, 1.95 Å from an atom of N.", "guest's nearest atoms' distances, Å": {"V": [2.27, 2.3, 2.33, 2.33, 2.61, 2.64], "N": [2.31, 2.38, 2.42, 2.78, 2.86]}, "guest's Bader charge, e": -0.35, "guest's Bader volume, Å³": 14.2, "guest's moment, μB": 0.02, "relaxation volume, Å³": 13.8, "atoms around the guest (x y z from it, Å)": "V 1.08 0.57 -1.92; V -2.02 0.54 0.96; N -0.45 -0.34 2.24; V -0.49 -2.06 0.96; V 1.72 0.49 1.49; N 0.97 2.11 -0.54; N 2.36 -0.30 -0.44; V -1.83 0.51 -1.80; V -0.43 -1.90 -1.79; N -1.81 2.06 -0.45; N 0.92 -2.68 -0.46; V -0.42 2.84 0.86; N -0.42 -0.29 -3.06; V 2.31 -1.93 0.83; N 0.91 2.10 2.23; N -3.16 -0.30 -0.45; N -1.79 -2.67 -0.44; V -0.42 2.86 -1.78; V 2.31 -1.87 -1.77"}, "the highest saddle, in r²SCAN": {"on a hop in which": "an atom of N moves 2.64 Å", "that atom's nearest atoms' distances, Å": {"V": [1.84, 1.84, 2.21, 2.21, 2.21, 2.21], "N": [2.11]}, "guest's nearest atoms' distances, Å": {"V": [2.25, 2.25, 2.32, 2.32, 2.32, 2.32], "N": [2.62, 2.66, 2.66, 2.77, 2.77]}, "guest's Bader charge, e": -0.64, "guest's Bader volume, Å³": 14.8, "guest's moment, μB": 0.0, "relaxation volume, Å³": 18.6, "atoms around the guest (x y z from it, Å)": "V 1.41 0.82 1.54; V 1.41 0.82 -1.55; V -0.18 -1.83 1.41; V -0.18 -1.83 -1.41; V -1.68 0.76 1.41; V -1.68 0.76 -1.41; N 2.27 1.31 0.00; N -0.19 -0.11 2.65; N -0.19 -0.11 -2.65; N 1.19 -2.50 0.00; N -1.58 2.28 0.00; N -1.54 -2.50 0.00; N -2.93 -0.08 0.00; V 2.53 -1.73 1.33; V 2.53 -1.73 -1.33; V -0.24 3.06 1.33; V -0.24 3.06 -1.33"}, "path": {"about": "Energies here are r²SCAN's with the quicker settings, over form A, which is the lowest with the final ones. These hops can be repeated without end, and each round advances the guest by 2.36 Å along [2 1 0] on average.", "forms": {"A": {"energy, eV": 0.0, "form": "The guest lies off the sites, 0.7 Å from the nearest. Empty or shared sites: V (1.4 Å from the guest), N (3.2 Å from the guest). An atom of V (2.3 Å from the guest) lies off the sites, 1.95 Å from an atom of N."}, "B": {"energy, eV": 0.68, "form": "The guest is on a site of N, 0.14 Å from its centre. Empty site: N (2.6 Å from the guest)."}}, "hops": [{"from": "B", "to": "B", "in which": "an atom of N moves 2.83 Å", "top, eV": 3.38}, {"from": "B", "to": "B", "in which": "an atom of N moves 2.64 Å", "top, eV": 3.43}, {"from": "B", "to": "B", "in which": "the guest moves 2.44 Å", "top, eV": 1.37}]}, "notes_on_the_results": {"doubts": ["A host atom's hop limits the path, and atoms can take wrong sites well under its top. Cycles with two host atoms on wrong sites weren't tried, so the barrier is an upper bound.", "The host's atoms are arranged otherwise in the lowest pair than round the lone vacancy. The other methods take r²SCAN's choice for each, which may itself make their binding energies differ."]}, "run_times": ["r²SCAN relaxation of the perfect supercell, in our DFT code (128 atoms): 50 s on 16 vCPUs (AMD EPYC).", "r²SCAN single points at the full cutoff, on the fine mesh with a search for lower electronic states, and on the coarse mesh, in our DFT code, 8 runs (127 to 128 atoms): 336 to 2,621 s each on 32 vCPUs (AMD EPYC, Intel Xeon).", "single points in PBEsol, RPBE, optB86b-vdW, in our DFT code, 4 runs (127 to 128 atoms): 97 to 7,833 s each on 8 vCPUs (AMD EPYC, AMD EPYC 9755).", "relaxations of a reference crystal or molecule in each functional, in our DFT code, 8 runs (1 to 2 atoms): 8 to 26 s each on 8 vCPUs (AMD EPYC).", "a search for forms and paths with the learned potential PET-OMat-S 1.0, which only proposes structures (127 atoms): 372 s on 8 vCPUs (Intel Xeon).", "a stretch of the search for the lowest path, which is many r²SCAN relaxations and elastic bands, in our DFT code, 2 runs (127 atoms): 325 to 3,343 s each on 16 vCPUs (AMD EPYC, Intel Xeon).", "single points in HSE06, in our DFT code (127 atoms): 773 s on one H100.", "a search for single sites' forms with the learned potential PET-OMat-S 1.0, which only proposes structures, 2 runs (127 to 128 atoms): 88 to 530 s each on 4 vCPUs (AMD EPYC, Intel Xeon).", "r²SCAN relaxations of one site, in our DFT code, 2 runs (127 to 128 atoms): 49 to 100 s each on 8 vCPUs (AMD EPYC, Intel Xeon)."]}